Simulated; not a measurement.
{"formula": "AgNiAuF6", "space_group": "P-31c", "property": "magnetic ground state among collinear orders", "method": {"name": "r²SCAN+U (U = 2.4 eV on Ni)", "program": "dft", "known_error": "On oxides and halides with a U in our tests, it told rightly whether a magnet has a net moment or is an antiferromagnet in 158 of 184, missed measured ordered moments by 0.3 μB on average, and gave an order to 10 of 11 that really have none. Its competing phases and elements may have used any of our builds. Put on one zero, their energies agreed within 0.13 meV per atom in nine of ten, but about one magnetic run in fifty ended in another state."}, "notes": ["The moments are spins alone, and a site's is that within a sphere whose radius is about 0.4 of its atom's shortest bond.", "The values with spin–orbit coupling rest on a further run, with no atom moved and the spins started along c. All the others leave it out."], "caution": "Some of these results are doubtful; see the notes after them.", "structure": {"cell": {"a": 5.483, "c": 9.838}, "sites": [["Ag", "2b", 0, 0, 0], ["Ni", "2c", "1/3", "2/3", 0.25], ["Au", "2d", "2/3", "1/3", 0.25], ["F", "12i", 0.0188, 0.3633, 0.1394]], "relaxed_in": "r²SCAN+U (U = 2.4 eV on Ni)", "starting_structure": "a calculated one from the Alexandria database"}, "values": {"magnetic_order": "antiferromagnetic", "kind_of_order_is_decided_in_this_method": true, "net_moment_μB_per_formula_unit": 0.0, "site_moments_μB": {"Ni": [1.75, -1.75], "Au": [0.92, -0.92], "F": [0.16, -0.16]}, "with_spin_orbit": {"sizes_of_spin_moments_μB": {"Ni": 1.75, "Au": 0.9, "F": 0.15}}, "without_it_on_the_same_k_points": {"sizes_of_spin_moments_μB": {"Ni": 1.75, "Au": 0.92, "F": 0.16}}, "list_of_orders": [{"order": "the ground state's order (spins opposed in none of the Au–Ni pairs at 3.17 Å and all at 4.92 Å)", "energy_meV_per_magnetic_atom": -5.9}, {"order": "spins opposed in 1/3 of the Au–Ni pairs at 3.17 Å and none at 4.92 Å", "energy_meV_per_magnetic_atom": -4.0}, {"order": "spins opposed in 1/3 of the Au–Ni pairs at 3.17 Å and half at 4.92 Å", "energy_meV_per_magnetic_atom": -3.6}, {"order": "spins opposed in half of the Au–Ni pairs at 3.17 Å and half at 4.92 Å", "energy_meV_per_magnetic_atom": -3.2}, {"order": "spins opposed in all of the Au–Ni pairs at 3.17 Å and none at 4.92 Å", "energy_meV_per_magnetic_atom": -0.9}, {"order": "parallel spins", "energy_meV_per_magnetic_atom": 0}, {"order": "Au opposed to Ni (spins opposed in all of the Au–Ni pairs at 3.17 Å and all at 4.92 Å)", "energy_meV_per_magnetic_atom": 1.2}]}, "ground_state": {"method": "r²SCAN+U", "program": "dft", "energy_above_hull_meV_per_atom": 162}, "notes_on_the_results": {"notes": ["By their coarse meshes of k-points, the list's energies can be several meV off.", "Spins are parallel out to 3.17 Å, and opposed in all of the Au–Ni pairs at 4.92 Å and in none of the Au–Au pairs at 5.48 Å. The spins form alternating (001) layers, 4.9 Å apart.", "This is the lowest state found from 15 collinear starts. The list's distances and energies, per Ni or Au atom, are from rougher runs with fewer k-points, on the structure relaxed from parallel spins. With the full k-points, and relaxed only where that promised a gain, this state lies 5.9 meV per Ni or Au atom below parallel spins. Relaxing this order promised next to no gain, so its structure is the one to which the parallel start relaxed. The list leaves out further states, from −3.2 up.", "The crystal has moments on Au, which has no U, and in our tests on such compounds the gap in r²SCAN+U was typically a third of HSE06's."]}}